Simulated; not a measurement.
{"formula": "GaAlN2", "space_group": "P3m1", "property": "point defect", "of": {"defect": "Si on Ga's site"}, "method": {"name": "r²SCAN supercell at one k-point, searched from several starting structures in PBEsol, corrected for its size, and set against HSE06's band edges", "program": "VASP 6.6.1, with our DFT code for the band edges and the permittivity, and pydefect 0.10.1 for the correction", "known_error": "Twenty donors' levels were 0.15 eV from measured ones on average, but the seven deeper than 0.1 eV were 0.4 off and the worst 1.4; formation energies were 0.5 eV off for Schottky and Frenkel pairs, nearly all in halides, and a like calculation of neutral oxygen vacancies was 0.8 eV off."}, "notes": ["Charges from +1 to −1 were calculated, in a supercell of 64 atoms whose images lie 9.8 Å apart. There, at one mean-value k-point, away from Γ, VASP relaxed nine defect structures with PBEsol, and then, with r²SCAN, the best at each charge that the defect held. A relaxation stops, often at its first step in the second functional, once it is predicted to gain under 4 meV more in the first or 8 meV in the second, and that gain is counted. One that runs out of steps may have up to 50 meV left. The size correction (after Kumagai and Oba) uses a static permittivity of 8.6 to 9.7 by axis.", "The remaining notes are on the crystal's structure and ground state.", "The gap in r²SCAN is typically 20 to 30% too narrow, by our tests."], "caution": "Some of these results are doubtful; see the notes after them.", "values": {"host_band_gap_eV": 4.21, "stable_charges": [1, 0], "transition_levels": [{"charges": "+1/0", "above_valence_band_eV": 4.17, "below_conduction_band_eV": 0.04, "kind": "shallow donor"}], "formation_energy_with_fermi_level_at_valence_band_top_eV": {"+1": -2.54, "0": 1.63}, "formation_energy_with_fermi_level_in_mid_gap_eV": -0.44, "growth_for_these_energies": {"favours_the_defect": "most", "chemical_potentials_from_elements_at_0_K_eV": {"Si": -1.25, "Ga": 0.0}, "in_equilibrium_with": ["the phases into which the crystal would decompose, in its place", "elemental Ga", "solid AlN from the Materials Project", "solid Si₃N₄ from the Materials Project"]}}, "structure": {"cell": {"a": 3.143, "c": 5.093}, "sites": [["Ga", "1a", 0, 0, 0], ["Al", "1b", "1/3", "2/3", 0.498], ["N", "1a", 0, 0, 0.3851], ["N", "1b", "1/3", "2/3", 0.8698]], "relaxed_in": "r²SCAN", "starting_structure": "a calculated one from the Materials Project"}, "ground_state": {"method": "r²SCAN", "program": "our DFT code", "energy_above_hull_meV_per_atom": 8, "magnetic_order": "none"}, "notes_on_the_results": {"notes": ["Aligned by the mean electrostatic potential, HSE06's valence-band top lies 0.61 eV below r²SCAN's, and its conduction-band bottom 0.21 eV above r²SCAN's, whose gap is 3.39 eV with the supercell's settings. Unless it is said below, a deep level stays put while those edges move, so its depth changes by that edge's shift.", "The level (+1/0) is shallow: no deeper state of its electron was found by a search that began in PBEsol, and a hydrogen-like model with a calculated band mass of 0.25 free-electron masses binds it by roughly 0.043 eV.", "At a charge of +1, it has 4 N at 1.77 Å, where Ga had 4 N at 1.93 to 1.96 Å.", "These energies put the crystal 8 meV per atom above its competing phases of other formulas, which is within the functional's error, so it is taken as level with them, which narrows the chemical potentials' range or fixes them.", "With the Fermi level at the valence-band top, the formation energy is 7.98 eV at a charge of −1. By these runs that charge is never stable, and in a larger cell the defect may not keep it.", "N₂ is taken as no richer than at 1000 K and 1 bar, and all else is at 0 K. With the Fermi level less than 2.54 eV above the valence-band top its energy is below zero, so it would form until it had pushed the Fermi level back.", "Only the nearest neighbours are listed, so longer bonds may be left out. HSE06 often makes so wide a gap too narrow, by a few tenths of an eV or, in the widest, by over 2 eV, so levels may lie further from one edge or both than is given, and one just inside the true gap may be missed. The edges' error also passes into the formation energies of charged states, and of those with a shallow or localised carrier."]}, "run_times": {"this_property": ["Our DFT code, r²SCAN single point (4 atoms, 243 k-points): 3 s on 4 vCPUs (AMD EPYC 9R45).", "Our DFT code, HSE06 single point (4 atoms, 144 k-points): 5 s on 16 vCPUs (AMD EPYC).", "Our DFT code, r²SCAN single point with band energies (4 atoms, 450 k-points, bands at 4 k-points): 4 s on 4 vCPUs (AMD EPYC).", "Our DFT code, r²SCAN DFPT Γ-point phonons, permittivity and Born charges with their ground state (4 atoms, 243 k-points, further k-points of its own for the field's response): 25 s on 4 vCPUs (Intel Xeon Platinum 8259CL).", "pydefect, finite-size charge corrections, 8 runs: 2 s each on 4 vCPUs, summing to 16 s.", "Its runs, timed or not, include those on the perfect crystal, and any on an element, but not those behind its hull of competing phases."]}}